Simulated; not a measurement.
{"formula": "Hf2Cu2Ga3", "space_group": "C2/m", "property": "relaxed structure and formation energy", "method": {"name": "r²SCAN", "program": "dft", "known_error": "On alloys and other crystals with few anions or none in our tests, it missed measured formation enthalpies by 0.05 eV per atom and volumes by 1.5% on average. Its competing phases and elements may have used any of our builds. Put on one zero, their energies agreed within 0.13 meV per atom in nine of ten, but about one magnetic run in fifty ended in another state."}, "notes": ["A learned potential took the relaxation's first steps, and DFT finished it. No distortion of lower symmetry was looked for, except any that an order of spins or orbitals brings, so the crystal may be unstable against one.", "The values with spin–orbit coupling rest on a further run, with no atom moved. All the others leave it out.", "The hull is built from a list of measured and predicted phases of these elements, in the same method. Most of those were relaxed by a learned potential and then loosely by DFT, which in a few left the potential's cell as it was.", "In our tests the cohesive energies of 22 transition metals missed by 0.4 eV per atom on average, and a compound carries its elements' errors in proportion.", "The states at the Fermi level are averaged over about 0.1 eV.", "A label such as Ga1 counts that element's sites, in the structure's order.", "The formation energy is relative to hcp Hf, fcc Cu and α-Ga."], "structure": {"cell": {"a": 9.736, "b": 4.007, "c": 6.156, "beta": 113.23}, "sites": [["Hf", "4i", 0.3503, 0, 0.2302], ["Cu", "4i", 0.093, 0, 0.4237], ["Ga", "2a", 0, 0, 0], ["Ga", "4i", 0.3443, 0, 0.7395]], "relaxed_in": "r²SCAN", "before_relaxation": {"source": "a calculated one from the Alexandria database", "space_group": "C2/m", "cell": {"a": 9.773, "b": 4.061, "c": 6.201, "beta": 113}, "sites": [["Hf", "4i", 0.3495, 0, 0.2308], ["Cu", "4i", 0.0944, 0, 0.4254], ["Ga", "2a", 0, 0, 0], ["Ga", "4i", 0.3455, 0, 0.7429]]}}, "values": {"formation_energy_eV_per_atom": -0.366, "energy_above_hull_meV_per_atom": 67, "cohesive_energy_eV_per_atom": 4.51, "band_gap_eV": 0.0, "states_at_fermi_level_per_eV_per_atom": 0.36, "unenhanced_sommerfeld_coefficient_mJ_per_K2_per_mol_of_atoms": 0.84, "density_g_per_cm3": 10.43, "volume_Å3_per_atom": 15.76, "magnetic_order": "none", "formation_energy_with_spin_orbit_eV_per_atom": -0.364, "band_gap_with_spin_orbit_eV": 0.0, "states_at_fermi_level_with_spin_orbit_per_eV_per_atom": 0.36, "dimensions_of_bonding": 3, "is_polar": false, "nearest_neighbours_Å": {"Cu–Cu": 2.35, "Cu–Ga": 2.4, "Hf–Ga": 2.81}, "neighbours": {"Hf": "8 Ga at 2.81 to 3.16 Å, 5 Cu (2 at 2.82, 2 at 2.97 and 1 at 3.17 Å) and 3 Hf (2 at 3.39 and 1 at 3.45 Å)", "Cu": "1 Cu at 2.35 Å, 4 Ga (1 at 2.40, 2 at 2.42 and 1 at 2.45 Å) and 5 Hf (2 at 2.82, 2 at 2.97 and 1 at 3.17 Å)", "Ga1": "2 Cu at 2.40 Å, 4 Ga at 2.64 Å and 6 Hf at 3.13 Å", "Ga2": "3 Cu (2 at 2.42 and 1 at 2.45 Å), 2 Ga at 2.64 Å and 5 Hf at 2.81 to 3.16 Å"}, "lowest_mixture_of_other_formulas": [{"formula": "Hf2CuGa3", "space_group": "Cm", "share_of_atoms": 0.429, "formation_energy_eV_per_atom": -0.489, "structure_is_from": "the Materials Project"}, {"formula": "HfCuGa", "space_group": "P6_3mc", "share_of_atoms": 0.386, "formation_energy_eV_per_atom": -0.467, "structure_is_from": "Alexandria"}, {"formula": "HfCu6Ga6", "space_group": "Immm", "share_of_atoms": 0.186, "formation_energy_eV_per_atom": -0.233, "structure_is_from": "Alexandria"}], "energy_above_that_mixture_meV_per_atom": 67}, "notes_on_the_results": {"notes": ["Another structure of this formula, one from Alexandria in space group Cmcm, lies 46 meV per atom below the crystal. That structure has a formation energy of −0.411 eV per atom and 15.9 Å³ per atom, and is listed with 14 atoms in its primitive cell. On its own mesh of k-points, that structure's gap is zero in r²SCAN.", "No lower state came from starting with parallel or opposed spins."]}, "run_times": {"relaxation_and_ground_state": ["The learned potential PET-MAD, first guess at the structure, which DFT may not use (7 atoms): 7 s on 4 vCPUs (AMD EPYC).", "r²SCAN single point, 7 runs (7 atoms): from 14 s (72 k-points, spin-polarised) to 57 s (800 k-points) on 4 vCPUs (Intel Xeon), summing to 4.0 min.", "r²SCAN single point, 4 runs (14 atoms, 144 k-points, spin-polarised, light settings): 13 to 30 s each on 16 vCPUs (Intel Xeon), summing to 86 s.", "r²SCAN relaxation, 2 runs (7 atoms): 17 s (384 k-points, 5 steps) and 26 s (800 k-points, 4 steps) on 16 vCPUs (Intel Xeon).", "r²SCAN single point with band energies (7 atoms, 480 k-points, bands at 543 k-points): 19 s on 16 vCPUs (Intel Xeon).", "r²SCAN single point with density of states (7 atoms, 240 k-points, 1,920-point k-mesh for the density of states): 9 s on 16 vCPUs (Intel Xeon).", "r²SCAN+SOC single point with density of states (7 atoms, 240 k-points, 1,920-point k-mesh for the density of states): 55 s on 16 vCPUs (Intel Xeon).", "Together these used 73 vCPU-minutes."]}}